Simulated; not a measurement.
{"formula": "SiC", "space_group": "P3m1", "property": "point defect", "of": {"defect": "Si on C's site", "site": ["C", "1b", "1/3", "2/3", 0.3505]}, "method": {"name": "r²SCAN supercell at one k-point, searched from several starting structures in PBEsol, corrected for its size, and set against HSE06's band edges", "program": "VASP 6.6.1, with our DFT code for the band edges and the permittivity, and pydefect 0.10.1 for the correction", "known_error": "This sort of defect wasn't checked systematically, but donors' levels deeper than 0.1 eV were 0.4 eV from measured ones on average, and anion vacancies' 0.6 eV; formation energies were 0.5 eV off for Schottky and Frenkel pairs, nearly all in halides, and a like calculation of neutral oxygen vacancies was 0.8 eV off."}, "notes": ["Each charge's spin was chosen at a k-point that splits degenerate levels, and in PBEsol unless another came close there, so a higher one may be the true one. An electron that might trap itself beside it wasn't sought. Only the nearest neighbours are listed, so longer bonds may be left out.", "The remaining notes are on the crystal's structure and ground state.", "The gap in r²SCAN is typically 20 to 30% too narrow, by our tests."], "caution": "Some of these results are doubtful; see the notes after them.", "values": {"stable_charges": null, "transition_levels": null, "formation_energy_with_fermi_level_at_valence_band_top_eV": null, "formation_energy_with_fermi_level_in_mid_gap_eV": null}, "structure": {"cell": {"a": 3.078, "c": 12.593}, "sites": [["Si", "1a", 0, 0, 0], ["Si", "1a", 0, 0, 0.4005], ["Si", "1b", "1/3", "2/3", 0.2001], ["Si", "1b", "1/3", "2/3", 0.6005], ["Si", "1c", "2/3", "1/3", 0.8003], ["C", "1a", 0, 0, 0.15], ["C", "1a", 0, 0, 0.5509], ["C", "1b", "1/3", "2/3", 0.3505], ["C", "1b", "1/3", "2/3", 0.7505], ["C", "1c", "2/3", "1/3", 0.9503]], "relaxed_in": "r²SCAN", "starting_structure": "a calculated one from the Materials Project"}, "ground_state": {"method": "r²SCAN", "program": "our DFT code", "energy_above_hull_meV_per_atom": 0, "magnetic_order": "none"}, "notes_on_the_results": {"notes": ["Charges from +2 to −2 were calculated, in a supercell of 120 atoms whose images lie 10.7 Å apart. There, at one mean-value k-point, away from Γ, VASP relaxed 17 defect structures with PBEsol, and then, with r²SCAN, the best at each charge that the defect held. A relaxation stops, often at its first step in the second functional, once it is predicted to gain under 4 meV more in the first or 8 meV in the second, and that gain is counted. One that runs out of steps may have up to 50 meV left. The size correction (after Kumagai and Oba) uses a static permittivity of 9.8 to 10.2 by axis. Of three sites it is on the one that is lowest at a charge of 0, by 0.02 and 0.02 eV in PBEsol. Its other charges were started only there, and on another site its levels may differ. Of the five sites that C has, only three were calculated.", "The band edges are HSE06's, by our DFT code, 2.6 eV apart. Aligned by the mean electrostatic potential, HSE06's valence-band top lies 0.49 eV below r²SCAN's, and its conduction-band bottom 0.02 eV above r²SCAN's, whose gap is 2.12 eV with the supercell's settings. Unless it is said below, a deep level stays put while those edges move, so its depth changes by that edge's shift.", "The defect's levels aren't settled, since the search for a trapped hole found only one that has at most a quarter of its orbital on any one atom, and whose depth this method can't give. Such a carrier can still be a small polaron that one atom shares with its neighbours. By r²SCAN or r²SCAN+rVV10, with the self-interaction taken out, most that we examined had over two thirds of their orbital on seven atoms.", "What follows is what came out all the same, and none of it is settled. As the Fermi level rises through the gap, the defect's charge goes from +2 to 0. (+2/0) isn't settled: at a charge of +1, a further electron may well be held like the one before it, but this method can't show by how much. Whatever that state's energy, the charges +2 and 0 cross 0.33 eV above the valence-band top and 2.31 eV below the conduction-band bottom. The charge of 0 may not be stable at all, since the state at a charge of +1 may lie lower.", "At a charge of 0, it has 4 Si at 2.14 Å, where C had 4 Si at 1.89 Å. At a charge of +2, with two unpaired electrons, it has 4 Si at 2.16 to 2.22 Å, where C had 4 Si at 1.89 Å.", "Formation energy, not settled: 3.77 eV with the Fermi level in mid-gap (3.11 eV at the valence-band top and 3.77 eV at the conduction-band bottom), under the conditions of growth that favour the defect most, with chemical potentials, counted from the elements at 0 K, of 0.00 eV for Si and −0.60 eV for C, in equilibrium with elemental Si. Under the conditions that favour it least, it costs 1.19 eV more.", "These further numbers aren't settled. A state at a charge of +1 isn't counted, since a carrier might trap itself more deeply. If it is counted, then by r²SCAN's own states, at +2, +1 and 0, (+2/+1) lies 0.04 eV above the valence-band top, and (+1/0) lies 0.62 eV above the valence-band top. At a charge of +1 the search for a trapped hole found one that is bound by 0.50 eV, but only 22% of it lies on its leading atom. The distortion that traps the hole costs 0.30 eV, so that its light would peak at 1.83 eV.", "Another form of this crystal is 1 meV per atom lower, so this one may be unstable to a distortion that this supercell can't hold.", "The remaining notes are on the crystal's structure and ground state.", "Another structure of this formula is level with the crystal within the error of its estimate. The estimate rests on a stored DFT result in VASP's r²SCAN, shifted by a fit to the scale of our DFT code's r²SCAN. Only the shift depends on a structure that a learned potential relaxed."]}, "run_times": {"this_property": ["Our DFT code, r²SCAN single point (10 atoms, 144 k-points): 7 s on 4 vCPUs (AMD EPYC).", "Our DFT code, HSE06 single point with band energies (10 atoms, 144 k-points, bands at 1 k-point): 27 s on 16 vCPUs (AMD EPYC).", "Our DFT code, r²SCAN single point with band energies (10 atoms, 225 k-points, bands at 4 k-points): 5 s on 4 vCPUs (AMD EPYC).", "Our DFT code, r²SCAN DFPT Γ-point phonons, permittivity and Born charges with their ground state (10 atoms, 144 k-points, further k-points of its own for the field's response): 15 s on 16 vCPUs (AMD EPYC).", "pydefect, finite-size charge corrections, 19 runs: 2 to 7 s each on 4 vCPUs (AMD EPYC), summing to 60 s.", "Its runs, timed or not, include those on the perfect crystal, and any on an element, but not those behind its hull of competing phases."]}}